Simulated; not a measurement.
{"formula": "SnS2", "space_group": "Fd-3m", "property": "Bader charges", "method": {"name": "r²SCAN, with Bader's analysis of the density", "program": "our DFT code", "known_error": "In our tests on over 100 crystals, our DFT code's and VASP's mean charges of an element differed by 0.01 e in the median, and by about 0.3 e at most, in perchlorates, where our DFT code's match a calculation with all the electrons."}, "notes": ["A Bader charge is not an oxidation state: in a salt it's usually smaller, and in an alloy it also counts how the atoms share the space.", "Our own script averages the atoms' charges, and gives any maximum of the density on a bond between two like atoms of a non-metal or metalloid to those atoms.", "The values leave out spin–orbit coupling.", "The remaining notes are on the crystal's structure and ground state.", "The gap in r²SCAN is typically 20 to 30% too narrow, by our tests."], "values": {"mean_charges_e": {"Sn": 1.69, "S": -0.85}, "mean_basin_volumes_Å3": {"Sn": 14.6, "S": 28.3}}, "structure": {"origin_choice": 2, "cell": {"a": 10.44}, "sites": [["Sn", "16c", 0, 0, 0], ["S", "32e", 0.2469, 0.2469, 0.2469]], "relaxed_in": "r²SCAN", "starting_structure": "a calculated one from the Materials Project"}, "ground_state": {"method": "r²SCAN", "program": "our DFT code", "energy_above_hull_meV_per_atom": 0, "magnetic_order": "none"}, "run_times": {"this_property": ["Our DFT code, r²SCAN single point with Bader charges (12 atoms, 5×5×5 k-mesh): 10 s on 4 vCPUs (Intel Xeon)."]}}